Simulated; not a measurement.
{"step": "NO* → N* + O*", "face": "Ir(100)", "about": "Part of a network of reactions for the thermal atomic layer deposition of Ir on itself. The slab was cut from the crystal at rev-vdW-DF2's lattice (a = 3.859 Å), and is 7.7 Å thick, with its lowest 60% of atoms held. In rev-vdW-DF2 its surface energy is 22% above that of the lowest face that was tried, (111). In rev-vdW-DF2's tests of this slab with Cl, CO and an adatom, a finer k-mesh than the energies' moved an energy of adsorption by up to 0.009 eV (0.5%), a wider cell (where the site was the same) by 0.02 eV (0.9%), and more held layers by 0.06 eV (3.3%), where the percentages are of those energies' mean size. This face is as it was cut. A real clean Ir(100) takes on a denser, nearly hexagonal top layer, which many adsorbates undo, and which wasn't calculated.", "method": "Plane-wave PAW DFT in our DFT code. rev-vdW-DF2 made the structures and vibrations, from starts that learned potentials proposed, and r²SCAN+rVV10, optB88-vdW and RPBE are single points on those structures. optB88-vdW is close kin to rev-vdW-DF2, so their agreement shows little, and RPBE has no dispersion, so it binds large fragments too weakly. A star marks what is adsorbed. Each fragment is alone in its cell on a clean face, where a film that grows is crowded and rough. Energies are electronic, with no zero-point energy unless they say so. The slab is Ir80, with its lowest 48 atoms held, in a cell of 1.19 nm² by 22.5 Å, with a dipole correction. Its k-mesh is 2×2 shifted for structures and 3×3 shifted for energies, which are extrapolated from a Gaussian smearing of 0.2 eV. Each energy had a search for lower electronic states. rev-vdW-DF2's also tested for a magnet, and the other methods have spin only where it found one. Wavenumbers are with the slab held still, so by the reduced mass the stretch of a bond to one of its atoms is too low, by up to about half where that atom is much the lighter. Reactants and products are each at their lowest found, and apart, from runs that aren't among those timed here. Atoms count as bonded within 1.22 times the sum of their covalent radii plus 0.1 Å, and hollows of different stacking aren't told apart.", "search": "The learned potential PET-MAD began 18 scans and 40 guesses with the bonds half made, and refined the lowest, which it also tried at 24 other places. Another learned potential climbed from 32 copies of the lowest tops. DFT tried 1 of the lowest paths, and a lower one may exist. Moves between sites and conformers are taken to be faster than the step. One calculator jumped between all these structures, which is the likely cause of any warning on its trajectory's energy.", "known_errors": ["Against 15 barriers of small molecules on Ru, Rh, Ir and NiAl, derived from measurements (three are those of functionals that match molecular beams, one of them RPBE), the mean absolute error was 0.41 eV (46% of the mean size) in rev-vdW-DF2, 0.50 (55%) in r²SCAN+rVV10, 0.35 (39%) in optB88-vdW and 0.16 (18%) in RPBE. On average rev-vdW-DF2 put the 7 from the gas 0.56 eV (77%) too low, the 5 splittings on the surface 0.29 eV (31%) too low and the 3 recombinations 0.28 eV (22%) too high. In rev-vdW-DF2, 29 differences between them of over 0.2 eV (0.87 on average) were 58% off, and 86% had the right sign. So rev-vdW-DF2 missed our pass mark (0.2 eV and 25%, with differences under 50% off and 85% right in sign). RPBE met it. Trends between faces are barely tested. No measured case had a halogen, a precursor or a large ligand, or was on Mo or a silicide.", "A random 162 steps were searched again on PET-MAD alone, about three times as hard and from another seed. In rev-vdW-DF2 its top was over 0.1 eV lower (about 14% of a typical barrier) in 24, and that much higher in 11. Only 10 of the lower ones were converged saddles that lead to the products, and those were at most 0.5 eV lower.", "As a test of the program alone, VASP made r²SCAN+rVV10 single points on the same structures for 1099 steps of smaller fragments without spin. Its barriers differed from our DFT code's by a mean 0.004 eV (0.6% of their mean size), and by at most 0.03."], "outcome": "The top is a saddle that was converged on DFT's forces, with a negative curvature along its mode. DFT relaxations from its two sides gave the structures before and after it. Those could stop at 0.05 eV/Å, so either may be a shelf and no true minimum.", "top_above_the_reactants_eV": {"rev-vdW-DF2": 0.26, "r²SCAN+rVV10": 0.23, "optB88-vdW": 0.26, "RPBE": 0.54, "range": "0.31 eV, 96% of their mean size (0.03 eV without RPBE)"}, "reaction_energy_eV": {"rev-vdW-DF2": -0.66, "r²SCAN+rVV10": -0.79, "optB88-vdW": -0.66, "RPBE": -0.39, "range": "0.40 eV, 64% of their mean size (0.13 eV without RPBE)", "signs": "agree"}, "rates": {"about": "By transition-state theory, at kT/h over the highest in free energy of the top and the two sides, with no tunnelling, diffusion or count of equivalent paths. Where two fragments meet, a constant is per site, and is to be multiplied by both coverages. The adsorbate's atoms vibrate harmonically on a rigid slab, with imaginary modes and those under 50 cm⁻¹ raised to that, which understates the entropy of what is loosely bound.", "°C": [200, 300, 400], "forward": {"rev-vdW-DF2_zero_point_change_to_the_top_eV": -0.05, "rev-vdW-DF2_prefactor_over_the_top_at_300_°C_per_s": "1.5e+12", "log10_rate_constant_per_s": {"rev-vdW-DF2": [9.9, 10.3, 10.6], "r²SCAN+rVV10": [10.3, 10.6, 10.9], "optB88-vdW": [10.0, 10.4, 10.7], "RPBE": [7.0, 7.9, 8.6], "range": [3.3, 2.7, 2.3], "range_without_RPBE": [0.4, 0.3, 0.3]}}, "backward": {"rev-vdW-DF2_zero_point_change_to_the_top_eV": 0.01, "rev-vdW-DF2_prefactor_over_the_top_at_300_°C_per_s": "2.2e+12", "log10_rate_constant_per_s": {"rev-vdW-DF2": [2.4, 4.1, 5.3], "r²SCAN+rVV10": [1.4, 3.3, 4.6], "optB88-vdW": [2.5, 4.2, 5.4], "RPBE": [2.4, 4.1, 5.3], "range": [1.1, 0.9, 0.8], "range_without_RPBE": [1.1, 0.9, 0.8]}}}, "in_rev-vdW-DF2": {"apart": {"NO*": "N to 2 Ir", "N*": "N to 4 Ir", "O*": "O to 2 Ir"}, "along_the_path": {"before": {"eV_against_the_top_on_the_structures_mesh": -0.08, "parting_N1–O2_Å": 1.39, "bonded": "N to 2 Ir; O to 2 Ir"}, "top": {"eV_against_the_top_on_the_structures_mesh": 0.0, "parting_N1–O2_Å": 1.64, "bonded": "N to 2 Ir; O to 2 Ir"}, "after": {"eV_against_the_top_on_the_structures_mesh": -0.96, "parting_N1–O2_Å": 2.89, "bonded": "N to 2 Ir; O to 2 Ir"}}, "at_the_top": {"bonds_to_the_slab_Å": {"N1–Ir(s)": [1.93, 1.93], "O2–Ir(s)": [2.06, 2.06]}, "own_bonds_Å": {"N1–O2": 1.64}, "bader_charge_e": -1.02, "bader_charges_e": {"N1": -0.43, "O2": -0.59}, "work_function_eV": {"clean": 5.81, "with_it": 5.92}, "d_band_centre_of_the_bonded_atoms_when_clean_eV": -2.02, "largest_move_of_a_slab_atom_Å": 0.14, "wavenumbers_cm-1": "398i 318 381 444 503 540", "structure_Å": "N1 0.00 0.00 1.32; O2 0.00 -1.64 1.44; Ir(s) -1.42 0.55 0.12; Ir(s) 1.42 0.55 0.12; Ir(s) -1.42 -2.20 0.07; Ir(s) 1.42 -2.20 0.07"}}, "run_times": ["a search for a fragment's poses with the learned potential PET-MAD (82 atoms): 122 s on 16 vCPUs (Intel Xeon).", "a search for a step's saddles with the learned potential PET-MAD (82 atoms): 1,397 s on 16 vCPUs (Intel Xeon).", "rev-vdW-DF2 search for a saddle and its ends in our DFT code, with the learned potential PET-MAD choosing the steps (82 atoms): 508 s on 16 vCPUs (AMD EPYC).", "rev-vdW-DF2 relaxation of a slab in our DFT code (80 atoms): 58 s on 16 vCPUs (Intel Xeon).", "rev-vdW-DF2 single point on a slab in our DFT code, with a search for lower electronic states, 3 runs (80 to 82 atoms): 42 to 700 s each on 16 vCPUs (AMD EPYC, Intel Xeon).", "r²SCAN+rVV10 single point on a slab in our DFT code, with a search for lower electronic states, 2 runs (80 to 82 atoms): 184 to 391 s each on 16 vCPUs (AMD EPYC, Intel Xeon).", "optB88-vdW single point on a slab in our DFT code, with a search for lower electronic states, 2 runs (80 to 82 atoms): 99 to 120 s each on 16 vCPUs (Intel Xeon).", "RPBE single point on a slab in our DFT code, with a search for lower electronic states, 2 runs (80 to 82 atoms): 76 to 84 s each on 16 vCPUs (Intel Xeon).", "searches for saddles and their ends with a learned potential, and not DFT (82 atoms): 4 s on one shared H100.", "rev-vdW-DF2 force constants of an adsorbate by finite differences in our DFT code (82 atoms): 269 s on 16 vCPUs (AMD EPYC)."]}